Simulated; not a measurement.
{"formula": "KCuCoBr5", "space_group": "C2/c", "property": "band gap", "method": {"name": "HSE06, without phonons or spin–orbit coupling", "program": "dft", "known_error": "In our tests on 44 magnetic insulators of 3d metals, HSE06 missed the measured gap, mostly an edge of absorption, by 0.7 eV on average, and was usually too wide."}, "notes": ["Whether the gap is direct is judged in the zone of the magnetic cell, which is twice as large as the crystal's primitive cell and folds its bands.", "The remaining notes are on the crystal's structure and ground state.", "r²SCAN binds monovalent Cu in halides too weakly against divalent Cu and the metal, by 0.3 to 0.5 eV for each Cu atom in our tests against measurement. So it makes the real CuCl, CuBr and CuI unstable, and halides with less Cu too stable.", "r²SCAN+U+rVV10 can choose the wrong magnetic order, or give one to a crystal that really has none."], "caution": "The crystal's structure or ground state is in some doubt; see the notes after the results.", "structure": {"cell": {"a": 9.255, "b": 11.631, "c": 8.98, "beta": 109.11}, "sites": [["K", "4e", 0, 0.3622, 0.25], ["Cu", "4a", 0, 0, 0], ["Co", "4e", 0, 0.6999, 0.25], ["Br", "4e", 0, 0.0767, 0.25], ["Br", "8f", 0.1274, 0.1809, 0.6093], ["Br", "8f", 0.176, 0.4131, 0.9518]], "relaxed_in": "r²SCAN+U+rVV10 (U = 2.3 eV on Co)", "starting_structure": "a calculated one from the Alexandria database"}, "values": {"band_gap_eV": 1.94, "gap_type": "direct", "least_direct_gap_eV": 1.94, "sizes_of_the_largest_moments_within_atomic_spheres_μB": {"Co": 2.6, "Cu": 0.55}}, "ground_state": {"method": "r²SCAN+U+rVV10", "program": "dft", "energy_above_hull_meV_per_atom": 44, "band_gap_eV": 0.78, "magnetic_order": "antiferromagnetic"}, "notes_on_the_results": {"notes": ["The remaining notes are on the crystal's structure and ground state.", "In its magnetic order, a distortion shifts atoms by up to 0.09 Å, which is averaged out in the structure that is given."]}, "run_times": {"this_property": ["HSE06 single point with band energies (32 atoms, 8 k-points, bands at 4 k-points, spin-polarised): 57 s on 32 vCPUs (AMD EPYC)."]}}